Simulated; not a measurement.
{"formula": "KCu2NbSe4", "space_group": "Ama2", "property": "point defect", "of": {"defect": "Ho on Cu's site", "site": ["Cu", "4b", 0.25, 0.3929, 0.2453]}, "method": {"name": "DD-RSH-CAM supercell at one k-point, with the atoms held where r²SCAN+rVV10 left them after a search in PBEsol, and corrected for its size, with the 4f electrons of Ho held in the core, as many as Ho³⁺ has", "program": "VASP 6.6.1, with our DFT code for the band gap and the permittivities, our DFT code for the step to the valence-band top, and pydefect 0.10.1 for the correction", "known_error": "This sort of defect wasn't checked systematically, but donors' levels deeper than 0.1 eV were 0.4 eV from measured ones on average, and anion vacancies' 0.2 eV; any level at which the 4f shell of Ho gains or loses an electron is missing, and so is any charge that needs one. Any check of this hybrid's levels against measurement, here or in the notes, used r²SCAN's step from the supercell's highest filled level to the valence-band top. None was repeated with the hybrid's own step, which is used here. That step is calculated in our DFT code, and is taken to be the same in VASP."}, "notes": ["Charges from +2 to −2 were calculated, in a supercell of 48 atoms whose images lie 9.5 Å apart. There, at one mean-value k-point, away from Γ, VASP relaxed 23 defect structures with PBEsol, and then, with r²SCAN+rVV10, the best at each charge that the defect held. A relaxation stops, often at its first step in the second functional, once it is predicted to gain under 4 meV more in the first or 8 meV in the second, and that gain is counted. One that runs out of steps may have up to 50 meV left. The size correction (after Kumagai and Oba) uses a static permittivity of 8.4 to 14.1 by axis. Of two sites it is on the one that is lowest at a charge of +2, by 0.17 eV in PBEsol. Its other charges were started only there, and on another site its levels may differ.", "The 4f electrons of Ho are held in the core, so any band edge, level or trapping that they would bring is left out.", "Each charge's spin was chosen at a k-point that splits degenerate levels, and in PBEsol unless another came close there, so a higher one may be the true one. Only the nearest neighbours are listed, so longer bonds may be left out.", "The remaining notes are on the crystal's structure and ground state.", "r²SCAN+rVV10 puts Cu's and Ag's filled d levels too high, so such a compound's gap is typically 0.6 to 1.1 eV too narrow, and can close."], "caution": "Some of these results are doubtful; see the notes after them.", "values": {"host_band_gap_eV": 2.73, "stable_charges": [2, 1, 0, -1], "transition_levels": [{"charges": "+2/+1", "above_valence_band_eV": 1.23, "below_conduction_band_eV": 1.5}, {"charges": "+1/0", "above_valence_band_eV": 1.76, "below_conduction_band_eV": 0.97}, {"charges": "0/-1", "above_valence_band_eV": 2.31, "below_conduction_band_eV": 0.41}]}, "structure": {"cell": {"a": 7.62, "b": 18.814, "c": 5.639}, "sites": [["K", "4b", 0.25, 0.1822, 0], ["Cu", "4a", 0, 0, 0.2634], ["Cu", "4b", 0.25, 0.3929, 0.2453], ["Nb", "4b", 0.25, 0.3895, 0.7454], ["Se", "4b", 0.25, 0.2868, 0.4904], ["Se", "4b", 0.25, 0.4972, 0.4972], ["Se", "8c", 0.0089, 0.1076, 0.4964]], "relaxed_in": "r²SCAN+rVV10", "starting_structure": "a measured one from the Crystallography Open Database"}, "ground_state": {"method": "r²SCAN+rVV10", "program": "our DFT code", "energy_above_hull_meV_per_atom": 0, "magnetic_order": "none"}, "notes_on_the_results": {"notes": ["VASP then ran DD-RSH-CAM on five of the defect's structures and on the perfect cell, with the atoms held. Those are the states that were stable in r²SCAN or might become so, and the hybrid hasn't tested any other charge. The valence-band top is the perfect cell's highest level, moved by DD-RSH-CAM's own step from its k-point to the true top, and the gap of 2.7 eV is DD-RSH-CAM's by our DFT code. The step from the perfect cell's highest filled level to the valence-band top is 0.24 eV, by two DD-RSH-CAM runs in our DFT code on r²SCAN+rVV10's structures: the perfect supercell at its one k-point, and the crystal's own cell on a k-mesh. Having only one k-point shifts that level, usually downwards through the exact exchange, and counting the step from it cancels that error. DD-RSH-CAM's share of exact exchange falls from 100% at short range to 17% at long range, which is the inverse of the crystal's electronic permittivity, and is half way between at 0.4 Å. Where a band edge is made of d levels whose shell isn't full, DD-RSH-CAM's gap can be far too wide: by 1 to 3 eV in the monoxides from MnO to NiO (Liu et al., 2020, J. Phys.: Condens. Matter 32, 015502). In our tests it is 0.7 eV too wide in TiO₂, whose shell is empty, and in LiCoO₂, whose cobalt has no moment, it is 6.5 eV where HSE06 gives 4.2. In our tests DD-RSH-CAM gives Cu₂O its measured gap, but makes those of CuCl, CuBr and CuI 0.5 to 0.8 eV too wide.", "As the Fermi level rises through the gap, the defect's charge goes from +2 to +1, then 0, then −1. (+2/+1) lies 1.23 eV above the valence-band top and 1.50 eV below the conduction-band bottom. (+1/0) lies 1.76 eV above the valence-band top and 0.97 eV below the conduction-band bottom. (0/−1) lies 2.31 eV above the valence-band top and 0.41 eV below the conduction-band bottom.", "At a charge of +2, it has 6 Se at 2.70 to 3.17 Å, 2 Cu at 3.07 Å and 1 Nb at 3.20 Å, where Cu had 4 Se at 2.42 Å and 2 Nb at 2.82 Å (of which 1 Nb is now 3.56 Å away), and lies 1.6 Å off the site, and 2 Se atoms have moved 0.8 to 0.9 Å off their sites. At a charge of +1, with one unpaired electron and 70% of the atoms' spin on one Nb, it has 6 Se at 2.75 to 3.17 Å, 1 Nb at 3.07 Å and 2 Cu at 3.08 to 3.12 Å, where Cu had 4 Se at 2.42 Å and 2 Nb at 2.82 Å (of which 1 Nb is now 3.53 Å away), and lies 1.4 Å off the site, and 2 Se atoms have moved 0.7 to 0.9 Å off their sites. At a charge of 0, with two unpaired electrons and 89% of the atoms' spin on two Nb and one Ho, it has 5 Se at 2.74 to 3.29 Å, 2 Nb at 3.09 to 3.26 Å and 2 Cu at 3.21 to 3.27 Å, where Cu had 4 Se at 2.42 Å and 2 Nb at 2.82 Å, and lies 1.1 Å off the site, and one Se atom has moved 0.8 Å away from the defect's site. At a charge of −1, with one unpaired electron and 84% of the atoms' spin on two Nb, it has 4 Se at 2.74 to 2.79 Å, 2 Nb at 3.06 to 3.10 Å and 1 Cu at 3.29 Å, where Cu had 4 Se at 2.42 Å and 2 Nb at 2.82 Å, and lies 0.8 Å off the site, and 2 Se atoms have moved 0.6 to 0.7 Å away from the defect's site.", "In r²SCAN another spin lay about as low at a charge of 0. The hybrid wasn't run with that spin, so such a charge may be more stable than it seems here."]}, "run_times": {"this_property": ["Our DFT code, r²SCAN DFPT permittivity and Born charges with their ground state (16 atoms, 48 k-points, further k-points of its own for the field's response): 5 s on one H100 GPU.", "Our DFT code, RPA@r²SCAN dielectric matrix at one q-point with its ground state (16 atoms, 3 k-points, 1,686 empty bands, 150 eV screening cutoff): 1.7 min on 16 vCPUs (Intel Xeon).", "Our DFT code, DD-RSH-CAM single point (16 atoms, 36 k-points): 4.3 min on 16 vCPUs (AMD EPYC).", "Our DFT code, DD-RSH-CAM's screened stand-in single point with band energies (16 atoms, 36 k-points, bands at 3 k-points): 6.0 min on 16 vCPUs (AMD EPYC).", "Our DFT code, r²SCAN single point, 2 runs (16 atoms): 21 s (24 k-points) and 43 s (120 k-points) on 4 vCPUs (AMD EPYC).", "Our DFT code, r²SCAN single point with band energies (16 atoms, 24 k-points, bands at 50 k-points): 20 s on 16 vCPUs (AMD EPYC).", "Our DFT code, r²SCAN single point with band energies (16 atoms, 24 k-points, bands at 18 k-points): 38 s on 4 vCPUs (AMD EPYC).", "Our DFT code, HSE06 single point with band energies (16 atoms, 36 k-points, bands at 3 k-points): 4.2 min on 16 vCPUs (AMD EPYC).", "Our DFT code, r²SCAN single point with band energies (16 atoms, 48 k-points, bands at 4 k-points): 33 s on 4 vCPUs (Intel Xeon).", "Our DFT code, r²SCAN DFPT Γ-point phonons, permittivity and Born charges with their ground state (16 atoms, 48 k-points, further k-points of its own for the field's response): 1.9 min on 16 vCPUs (AMD EPYC).", "Our DFT code, r²SCAN DFPT Γ-point phonons with their ground state (16 atoms, 162 k-points): 2.4 min on 16 vCPUs (AMD EPYC).", "pydefect, finite-size charge corrections, 24 runs: 2 to 4 s each on 4 vCPUs (AMD EPYC), summing to 75 s.", "Our DFT code, DD-RSH-CAM single point of the perfect supercell for the step to the valence-band top (48 atoms, 1 k-point): 50 s on 16 vCPUs (Intel Xeon).", "Our DFT code, DD-RSH-CAM single point with band edges for the step to the valence-band top (16 atoms, 60 k-points): 2.1 min on 16 vCPUs (Intel Xeon).", "Its runs, timed or not, include those on the perfect crystal, and the semilocal search for the defect's structures."]}}